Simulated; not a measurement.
{"formula": "Li3NdTb2Se6", "space_group": "C2/m", "property": "relaxed structure and formation energy", "method": {"name": "r²SCAN", "program": "our DFT code", "known_error": "On compounds of trivalent lanthanides with 4f in the core in our tests, it missed measured volumes by 1.5% and five formation enthalpies by 0.1 eV per atom on average. Its competing phases and elements may have used any of our builds. Put on one zero, their energies agreed within 0.13 meV per atom in nine of ten, but about one magnetic run in fifty ended in another state."}, "notes": ["A learned potential took the relaxation's first steps, and DFT finished it. No distortion of lower symmetry was looked for, except any that an order of spins or orbitals brings, so the crystal may be unstable against one.", "The hull is built from a list of measured and predicted phases of these elements, in the same method. Most of those were relaxed by a learned potential and then loosely by DFT, which in a few left the potential's cell as it was.", "A label such as Li1 counts that element's sites, in the structure's order.", "The formation energy is relative to bcc Li, double hcp Nd, hcp Tb (taken without spin, though weak 5d moments would lower that metal by about 20 meV per atom in r²SCAN with 4f frozen) and trigonal Se.", "Our list of phases has no other structure of this formula, so none was compared.", "Nd and Tb are calculated as trivalent, with their 4f electrons held in the core, so those moments and levels are left out. Their PAW files are pslibrary's, regenerated with an added f projector that was set by agreement with VASP.", "Holding 4f in the core leaves false steps in formation energy from one lanthanide to the next. The energy above the hull mostly cancels these steps. A frozen 4f shell overstates the lanthanides' contraction. In our r²SCAN tests against measured cells, insulators' volumes were typically 2% too large with Pr or Nd and 1 to 2% too small with Dy to Tm, against 0.5% too large with Y, La or Lu.", "The gap in r²SCAN is typically 20 to 30% too narrow, by our tests."], "structure": {"cell": {"a": 7.131, "b": 12.354, "c": 6.928, "beta": 110.03}, "sites": [["Li", "2a", 0, 0, 0], ["Li", "4g", 0, 0.3309, 0], ["Nd", "2d", 0, 0.5, 0.5], ["Tb", "4h", 0, 0.1665, 0.5], ["Se", "4i", 0.244, 0, 0.7549], ["Se", "8j", 0.2452, 0.1705, 0.2465]], "relaxed_in": "r²SCAN", "before_relaxation": {"source": "a calculated one from the Alexandria database", "space_group": "C2/m", "cell": {"a": 7.151, "b": 12.389, "c": 6.935, "beta": 110.08}, "sites": [["Li", "2a", 0, 0, 0], ["Li", "4g", 0, 0.3317, 0], ["Nd", "2d", 0, 0.5, 0.5], ["Tb", "4h", 0, 0.1665, 0.5], ["Se", "4i", 0.245, 0, 0.7568], ["Se", "8j", 0.2448, 0.1702, 0.2447]]}}, "values": {"formation_energy_eV_per_atom": -1.946, "energy_above_hull_meV_per_atom": 2, "band_gap_eV": 1.85, "gap_is_direct": false, "least_direct_gap_eV": 2.37, "density_g_per_cm3": 5.54, "volume_Å3_per_atom": 23.89, "magnetic_order_without_4f_moments": "none", "dimensions_of_bonding": 3, "is_polar": false, "nearest_neighbours_Å": {"Li–Se": 2.8, "Tb–Se": 2.87, "Nd–Se": 2.94}, "neighbours": {"Li1": "6 Se (2 at 2.82 and 4 at 2.89 Å) [LiSe₆ octahedron, angles 87 to 93°]", "Li2": "6 Se (2 at 2.80, 2 at 2.89 and 2 at 2.91 Å) [LiSe₆ octahedron]", "Nd": "6 Se at 2.94 Å [NdSe₆ octahedron]", "Tb": "6 Se (4 at 2.87 and 2 at 2.88 Å) [TbSe₆ octahedron]", "Se1": "3 Li (1 at 2.82 and 2 at 2.91 Å), 2 Tb at 2.88 Å and 1 Nd at 2.94 Å", "Se2": "3 Li (1 at 2.80 and 2 at 2.89 Å), 2 Tb at 2.87 Å and 1 Nd at 2.94 Å"}, "lowest_mixture_of_other_formulas": [{"formula": "LiTbSe2", "space_group": "R-3m", "share_of_atoms": 0.667, "formation_energy_eV_per_atom": -1.961, "structure_is_from": "the Materials Project"}, {"formula": "Nd2Se3", "space_group": "Pnma", "share_of_atoms": 0.208, "formation_energy_eV_per_atom": -2.213, "structure_is_by_analogy": true}, {"formula": "Li2Se", "space_group": "Fm-3m", "share_of_atoms": 0.125, "formation_energy_eV_per_atom": -1.429, "structure_is_from": "the Materials Project"}], "energy_above_that_mixture_meV_per_atom": 2}, "notes_on_the_results": {"notes": ["Through its 6 Se, each Li shares edges with 6 Li, 2 Nd and 4 Tb, and corners with 2 Nd and 4 Tb. Through its 6 Se, Nd shares edges with 6 Li and 6 Tb, and corners with 6 Li. Through its 6 Se, Tb shares edges with 6 Li, 3 Nd and 3 Tb, and corners with 6 Li.", "No moments survive from a start with parallel spins.", "The band gap is indirect, from Γ to the zone-boundary point k = (0, 1, 0). The least direct gap lies at the zone-boundary point k = (0.5, 0.5, −0.5). Here k is in the reciprocal axes of the conventional cell."]}, "run_times": {"relaxation_and_ground_state": ["The learned potential PET-OMat, first guess at the structure, which DFT may not use (12 atoms): 8 s on 4 vCPUs (Intel Xeon).", "Our DFT code, r²SCAN single point, 2 runs (12 atoms): 43 s (135 k-points) and 52 s (36 k-points, spin-polarised) on 4 vCPUs (Intel Xeon).", "Our DFT code, r²SCAN relaxation (12 atoms, 36 k-points, 6 steps): 35 s on 4 vCPUs (Intel Xeon).", "Our DFT code, r²SCAN single point with band energies (12 atoms, 36 k-points, bands at 65 k-points): 6 s on 16 vCPUs (Intel Xeon).", "Our DFT code, r²SCAN single point with band energies, 2 runs (12 atoms, 36 k-points): 11 s (bands at 15 k-points) and 18 s (bands at 32 k-points) on 4 vCPUs (Intel Xeon).", "Together these used 13 vCPU-minutes."]}}